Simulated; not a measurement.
{"formula": "Co3Ni2Pd2", "space_group": "C2/m", "property": "orbital make-up of the electronic states", "method": {"name": "r²SCAN, with Löwdin's projections of the states", "program": "our DFT code", "known_error": "In our tests on 61 crystals, our DFT code and VASP agreed within 0.05 eV on a centre and 1 point on a share nine times in ten, but another choice of orbitals often changes a share by 10 to 60% of itself, and typically moves a centre by 0.1 eV, or by 0.3 for an early metal's d and 0.7 for a metal's p."}, "notes": ["Our DFT code projects the states on free atoms' orbitals, made orthogonal by Löwdin's method, and our own script averages over energy, so counts and shares are approximate.", "A shell's centre is the mean energy of the middle 80% of its filled states, over all its element's atoms, and its marks are the means around their 10% and 90% points. Its count includes its share of the bonds, so a formally empty shell has one too.", "Energies are from the Fermi level, and states are counted down to −12 eV. A shell may have gaps between its marks, so its centre is a mean and needn't be a level. Weight in a distant band can pull a mark far out, and the centre too.", "Densities of states are of both spins, and are converged to about 5%, except beside narrow peaks and in dips. Those at the Fermi level are averaged over about 0.1 eV, so beside a steep edge they take in its tail.", "The rest of the states lies in shells that aren't named, such as most elements' outer s, or in no orbital, as between the atoms. Most metals' empty p shells aren't projected on, so their neighbours' counts and shares take in part of that weight.", "The remaining notes are on the crystal's structure and ground state.", "r²SCAN puts the magnetic metals Cr, Fe and Co too low in energy beside many of their compounds, so one that has been made can seem unstable, most of all where that element is among its competing phases.", "r²SCAN can give a metal moments that are too large, or that the real one lacks, and can choose the wrong order."], "caution": "The crystal's structure or ground state is in some doubt; see the notes after the results.", "structure": {"cell": {"a": 9.189, "b": 2.86, "c": 6.542, "beta": 97.08}, "sites": [["Co", "2a", 0, 0, 0], ["Co", "4i", 0.2913, 0, 0.8757], ["Ni", "4i", 0.4098, 0, 0.2568], ["Pd", "4i", 0.1297, 0, 0.4156]], "relaxed_in": "r²SCAN", "starting_structure": "a calculated one from the Alexandria database"}, "values": {"filled_shells": {"Co 3d": {"electrons_per_atom": 7.7, "centre_eV": -3.27, "lower_mark_eV": -5.3, "upper_mark_eV": -1.1}, "Ni 3d": {"electrons_per_atom": 8.8, "centre_eV": -2.18, "lower_mark_eV": -4.3, "upper_mark_eV": -0.7}, "Pd 4d": {"electrons_per_atom": 9.4, "centre_eV": -3.16, "lower_mark_eV": -5.1, "upper_mark_eV": -1.0}}, "states_at_the_fermi_level_per_eV_per_atom": 0.81, "mean_states_per_eV_per_atom_in_ranges_from_the_fermi_level": {"−1.5 to 0 eV": 1.24, "−0.3 to 0 eV": 0.71, "0 to 0.3 eV": 1.01, "0 to 1.5 eV": 0.91}, "shares_at_the_fermi_level_percent": {"Co 3d": 40, "Ni 3d": 31, "Pd 4d": 16, "the rest": 14}, "states_at_the_fermi_level_per_eV_per_atom_of_its_element": {"Co 3d": 0.75, "Ni 3d": 0.87, "Pd 4d": 0.44}}, "ground_state": {"method": "r²SCAN", "program": "our DFT code", "energy_above_hull_meV_per_atom": 66, "magnetic_order": "ferromagnetic"}, "notes_on_the_results": {"notes": ["Within 1.5 eV of the Fermi level the density of states, per eV and atom and averaged over about 0.1 eV, is highest (1.75) at the lower end of that range. Within 1.5 eV of the Fermi level it is lowest (0.39) at the upper end of that range.", "The remaining notes are on the crystal's structure and ground state.", "The crystal's relaxation moved far from the starting structure."]}, "run_times": {"this_property": ["Our DFT code, r²SCAN single point with density of states (7 atoms, 1,014 k-points, 5,760-point k-mesh for the density of states, spin-polarised): 2.1 min on 16 vCPUs (AMD EPYC)."]}}